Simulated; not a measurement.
{"formula": "Pd2Al5", "space_group": "C2/c", "property": "relaxed structure and formation energy", "method": {"name": "r²SCAN", "program": "dft", "known_error": "On alloys and other crystals with few anions or none in our tests, it missed measured formation enthalpies by 0.05 eV per atom and volumes by 1.5% on average. Its competing phases and elements may have used any of our builds. Put on one zero, their energies agreed within 0.13 meV per atom in nine of ten, but about one magnetic run in fifty ended in another state."}, "notes": ["A learned potential took the relaxation's first steps, and DFT finished it. No distortion of lower symmetry was looked for, except any that an order of spins or orbitals brings, so the crystal may be unstable against one.", "The hull is built from a list of measured and predicted phases of these elements, in the same method. Most of those were relaxed by a learned potential and then loosely by DFT, which in a few left the potential's cell as it was.", "In our tests the cohesive energies of 22 transition metals missed by 0.4 eV per atom on average, and a compound carries its elements' errors in proportion.", "The states at the Fermi level are averaged over about 0.1 eV.", "A label such as Al1 counts that element's sites, in the structure's order.", "The formation energy is relative to fcc Pd (ferromagnetic in r²SCAN, unlike the real metal; the moments lower that metal by about 10 meV per Pd atom) and fcc Al.", "Our list of phases has no other structure of this formula, so none was compared."], "structure": {"cell": {"a": 14.249, "b": 4.552, "c": 7.069, "beta": 104.3}, "sites": [["Pd", "8f", 0.1203, 0.1862, 0.0981], ["Al", "4e", 0, 0.8402, 0.25], ["Al", "8f", 0.0744, 0.3254, 0.4281], ["Al", "8f", 0.1979, 0.2813, 0.7972]], "relaxed_in": "r²SCAN", "before_relaxation": {"source": "a calculated one from the Alexandria database", "space_group": "C2/c", "cell": {"a": 14.341, "b": 4.582, "c": 7.148, "beta": 104.49}, "sites": [["Pd", "8f", 0.1199, 0.1855, 0.0964], ["Al", "4e", 0, 0.8393, 0.25], ["Al", "8f", 0.0755, 0.3247, 0.4267], ["Al", "8f", 0.1981, 0.2803, 0.7968]]}}, "values": {"formation_energy_eV_per_atom": -0.533, "energy_above_hull_meV_per_atom": 43, "cohesive_energy_eV_per_atom": 4.27, "band_gap_eV": 0.0, "states_at_fermi_level_per_eV_per_atom": 0.21, "unenhanced_sommerfeld_coefficient_mJ_per_K2_per_mol_of_atoms": 0.49, "density_g_per_cm3": 5.2, "volume_Å3_per_atom": 15.87, "magnetic_order": "none", "dimensions_of_bonding": 3, "is_polar": false, "nearest_neighbours_Å": {"Pd–Al": 2.52}, "neighbours": {"Pd": "10 Al at 2.52 to 2.88 Å", "Al1": "4 Pd (2 at 2.63 and 2 at 2.74 Å) and 8 Al at 2.63 to 2.84 Å [anticuboctahedron]", "Al2": "4 Pd at 2.53 to 2.81 Å and 7 Al at 2.63 to 3.02 Å", "Al3": "4 Pd at 2.52 to 2.88 Å and 6 Al at 2.77 to 2.90 Å"}, "shortest_distances_of_other_pairs_Å": {"Pd–Pd": 3.77}, "lowest_mixture_of_other_formulas": [{"formula": "Pd8Al21", "space_group": "I4_1/a", "share_of_atoms": 0.921, "formation_energy_eV_per_atom": -0.556, "structure_is_from": "the Materials Project"}, {"formula": "Pd2Al3", "space_group": "P-3m1", "share_of_atoms": 0.079, "formation_energy_eV_per_atom": -0.804, "structure_is_from": "the Materials Project"}], "energy_above_that_mixture_meV_per_atom": 43}, "notes_on_the_results": {"notes": ["The relaxed crystal is itself among the listed phases, one from Alexandria.", "No moments survive from a start with parallel spins.", "Its electrons could fill whole bands, but these overlap the next by at least 1.91 eV."]}, "run_times": {"relaxation_and_ground_state": ["The learned potential PET-MAD, first guess at the structure, which DFT may not use (14 atoms): 10 s on 4 vCPUs (Intel Xeon).", "r²SCAN single point, 2 runs (14 atoms): 11 s (144 k-points, light settings) and 15 s (48 k-points, spin-polarised) on 4 vCPUs (AMD EPYC).", "r²SCAN single point, 2 runs (14 atoms): 7 s (144 k-points, spin-polarised, light settings) and 11 s (432 k-points) on 16 vCPUs (AMD EPYC).", "r²SCAN relaxation, 2 runs (14 atoms): 12 s (432 k-points, 4 steps) and 15 s (192 k-points, 6 steps) on 16 vCPUs (AMD EPYC).", "r²SCAN single point with band energies (14 atoms, 225 k-points, bands at 282 k-points): 13 s on 16 vCPUs (AMD EPYC).", "Together these used 18 vCPU-minutes."]}}